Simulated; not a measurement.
{"formula": "Ti3Fe2Co", "space_group": "P4/mmm", "property": "magnetocrystalline anisotropy and orbital moments", "method": {"name": "r²SCAN with spin–orbit coupling, in the projected form, by second variation, summed by tetrahedra", "program": "dft", "known_error": "On 20 ferromagnetic metals in our tests, given their measured structures and orders, it had the measured easy direction for 16 and the anisotropy constant within a factor of two for 10, but another order can reverse its sign. r²SCAN has no unique form for spins that can tilt. On 60 random magnets with small cells, in the DFT code but with smearing, older PAW data and coarser k-meshes, the spin–orbit part in its multicollinear form, which we trust less, differed from the projected form's by a median of 21%, and had the other sign for 6. In the projected form, second variation came within 10% of self-consistent runs for 56 of the 58 of those that had both."}, "notes": ["The anisotropy is for 0 K, and includes the dipolar energy. We haven't tested the orbital moments against measurements.", "An element's sites are numbered as they come in the structure.", "The remaining notes are on the crystal's structure and ground state.", "r²SCAN puts the magnetic metals Cr, Fe and Co too low in energy beside many of their compounds, so one that has been made can seem unstable, most of all where that element is among its competing phases.", "r²SCAN can give a metal moments that are too large, or that the real one lacks, and can choose the wrong order."], "structure": {"cell": {"a": 2.968, "c": 8.956}, "sites": [["Ti", "1a", 0, 0, 0], ["Ti", "2g", 0, 0, 0.3301], ["Fe", "2h", 0.5, 0.5, 0.1677], ["Co", "1d", 0.5, 0.5, 0.5]], "relaxed_in": "r²SCAN", "starting_structure": "a calculated one from the Alexandria database"}, "values": {"anisotropy_constant_MJ_per_m3": -0.07, "anisotropy_energy_meV_per_magnetic_atom": -0.011, "easy_plane_at_right_angles_to": "c", "direction_is_clear_of_the_k_point_error": true, "spin_magnetisation_T": 0.16, "orbital_moments_μB": {"spins along c": {"Ti1": -0.015, "Ti2": -0.015, "Fe": 0.021, "Co": 0.043}, "spins along a": {"Ti1": -0.014, "Ti2": -0.015, "Fe": 0.022, "Co": 0.043}}}, "ground_state": {"method": "r²SCAN", "program": "dft", "energy_above_hull_meV_per_atom": 7, "magnetic_order": "ferrimagnetic"}, "notes_on_the_results": {"notes": ["Spin–orbit coupling is added to the collinear state by second variation. In r²SCAN the spin moments within atomic spheres are Ti1 −0.66, Ti2 −0.54, Fe 1.30, Co 1.31 μB. The magnetic atoms are taken to be those of Fe and Co.", "The spins lie in the plane at right angles to c. Along c they cost 0.0115 meV per magnetic atom more, so K = −0.070 MJ/m³, to within about 0.018 from the k-points and how they are summed.", "In meV per magnetic atom, the energy along a less that along c is made of −0.0109 from spin–orbit coupling in second variation with smearing, +0.0000 from removing the smearing and −0.0005 from the dipolar fields between the atoms (without a sample's shape). Half the change in each element's spin–orbit energy is Ti −0.0025, Fe −0.0126, Co +0.0043. That splits what two elements cause together equally between them, and would add up to the first part if second order were exact.", "Orbital moments are means over a site's atoms, projected on orthogonalised (Löwdin) atomic orbitals, in second variation, and positive where parallel to the atom's spin.", "The anisotropy field 2|K|/M would be 1.13 T, but no field, magnetic hardness or energy product is given as a value where μ₀M is under 0.2 T.", "The dipolar part is summed over the spin density of the run without spin–orbit coupling. It leaves out each atom's field on itself, taking an atom to be all the points that lie nearest to it. With touching spheres as the atoms, it would be −0.0006 meV per magnetic atom, in place of −0.0005.", "In its projected form, r²SCAN sees the spin density only along the direction that is being tested, so a tilt of the spins away from that direction has no exchange field.", "The finest k-mesh has 3,888 points. The directions' energies are summed on it by tetrahedra, which have no smearing but converge more slowly with the k-mesh. The density, the spin and orbital moments and the elements' shares have a Gaussian smearing of 0.1 eV. The PAW data and the cutoff, of 561 eV, are the defaults of the DFT code."]}, "run_times": {"this_property": ["r²SCAN single point (6 atoms, 486 k-points, spin-polarised): 12 s on 4 vCPUs (Intel Xeon).", "NumPy and SciPy, dipolar sum over the spin density: 3 s on 4 vCPUs (Intel Xeon).", "r²SCAN single point with force-theorem magnetic anisotropy, continued from the converged state (6 atoms, 486 k-points, 3,888-point k-mesh for the non-self-consistent bands, spin-polarised): 1.7 min on 4 vCPUs (Intel Xeon).", "Together these used 7.7 vCPU-minutes."]}}